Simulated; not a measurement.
{"material": "amorphous Zr₃₅La₁₃Te₅₂ oxide", "nominal_atomic_percent": {"La": 4.43, "O": 65.93, "Te": 17.72, "Zr": 11.93}, "how_its_cells_were_made": "The learned potential PET-MAD-S 1.6 cooled 6 melts of about 100 atoms (starting temperature 3100 to 4100 K) at 69 to 91 K/ps, with its pressure corrected to DFT's, to 45% of their starting temperature, and then to 300 K in a few ps. VASP, in r²SCAN+rVV10 without spin, then relaxed each glass's atoms and volume at 0 K. Springs kept the hot anions from pairing. So fast a quench leaves more disorder than a real glass has, and the composition may really crystallise or unmix.", "cells": 6, "density": {"method": "The volume that VASP's r²SCAN+rVV10 gave after the learned potential's quench.", "known_error": "It was 4% from the measured density (root mean square) in 45 oxide glasses and dense films.", "g_per_cm3": 5.47}, "thermal_conductivity": {"method": "Calculated by the harmonic theory of Allen and Feldman, in r²SCAN+rVV10 without spin, by our plane-wave PAW DFT code. That relaxed each cell's atoms again at its volume, to 0.003 eV/Å, and found its force constants by perturbation theory, at 500 eV and Γ. They were interpolated to 4×4×4 wavevectors, with the long-ranged forces of the Born charges. A mode's diffusivity sums its couplings to the others by the heat flux, and we gave that sum's delta function a Gaussian's standard deviation of 0.95 to 1 meV, which is four spacings of the lower half of the modes. The modes have Bose–Einstein statistics, and the structure is frozen at every temperature. Anharmonicity, the long free paths of sound waves, any electrons' heat and a film's interfaces are left out.", "known_error": "It usually reads low, and it failed its check on films. For about 55 bulk oxide glasses at room temperature, it gave a median 0.8 of the measured value, and 0.65 to 1.1 for eight in ten. About a quarter of those were measured as diffusivities, which we multiplied by our own heat capacities. For 19 oxide and nitride films the median was 0.8 too, but that range was 0.5 to 1.6, and it predicted the changes between one laboratory's films no better than assuming none. In–Zn and In–Ga–Zn oxides read 0.45 to 0.75, and no oxide of Hf or Zr could be checked. Other temperatures are nearly unchecked, and the cold values can be much lower still, as Si₃N₄'s was at 100 K.", "numerical_tests": "In tests on three to fourteen oxide cells each, other k-points, a higher cutoff or HSE06 moved the value at 300 K by under 2%. Twice the atoms moved Al₂O₃'s by 2%, and SiO₂'s by −1 ± 8%. VASP's force constants, with our own sum, agreed within 3% in two cells.", "cautions": ["Some of these results are doubtful; see the notes after them."], "at_300_k_w_per_m_k": 0.591, "its_standard_error_over_the_cells": 0.02, "by_cell_at_300_k_w_per_m_k": {"1": 0.61, "2": 0.65, "3": 0.643, "4": 0.529, "5": 0.562, "6": 0.549}, "thermal_diffusivity_at_300_k_mm2_per_s": 0.278, "by_temperature_w_per_m_k": {"100 K": 0.319, "150 K": 0.424, "200 K": 0.499, "250 K": 0.552, "300 K": 0.591, "400 K": 0.639, "500 K": 0.665, "600 K": 0.682}, "notes_on_the_results": {"cautions": ["In cell 3, some interpolated modes away from Γ are imaginary, and are left out."]}}, "minimum_thermal_conductivity": {"method": "Cahill and Pohl's formula, for comparison, with the speeds of sound from Voigt's averages of VASP's r²SCAN+rVV10 elastic constants. For those a learned potential proposed how the ions follow a strain.", "known_error": "For about 75 oxides and nitrides, the value at 300 K was a median 1.0 times the measured one, and 0.7 to 1.6 for eight in ten. Such cells' Young's moduli average about a fifth under the measured ones, so the speeds are probably a tenth low.", "longitudinal_and_transverse_speeds_km_per_s": [3.75, 2.09], "at_300_k_w_per_m_k": 0.68, "at_high_temperature_w_per_m_k": 0.72}, "thermodynamics": {"method": "Our harmonic sums over the same r²SCAN+rVV10 modes of our DFT code, at constant volume.", "known_error": "They weren't checked against measurements. They leave out anharmonicity, expansion, the glass transition and the configurational entropy.", "heat_capacity_j_per_g_k": {"100 K": 0.18, "150 K": 0.257, "200 K": 0.315, "250 K": 0.357, "300 K": 0.388, "400 K": 0.427, "500 K": 0.449, "600 K": 0.462}, "vibrational_entropy_at_300_k_j_per_k_and_mole_of_atoms": 22.5, "zero_point_energy_mev_per_atom": 63.1}, "vibrations": {"method": "Our sums over the same harmonic r²SCAN+rVV10 modes and Allen–Feldman diffusivities of our DFT code, with the cells pooled. A participation ratio is 1 where all atoms share a mode's energy equally.", "known_error": "They weren't checked against measurements. In four cells of various glasses, VASP's wavenumbers agreed within about 5 cm⁻¹ (root mean square). So small a cell describes the lowest band poorly, and overstates a localised mode's participation ratio.", "columns": ["per cent of the modes", "their mean diffusivity in mm²/s", "per cent of the conductivity at 300 K", "their mean participation ratio at Γ", "per cent of the infrared intensity at Γ, by the Born charges of every cell"], "by_wavenumber_per_cm": {"0 to 50": [3.3, 0.607, 9.3, 0.22, 0.2], "50 to 100": [9.7, 0.375, 16.6, 0.27, 1.3], "100 to 150": [10.5, 0.3, 14.0, 0.32, 2.8], "150 to 200": [9.7, 0.267, 11.2, 0.39, 4.1], "200 to 250": [9.1, 0.252, 9.6, 0.39, 6.8], "250 to 300": [8.1, 0.238, 7.7, 0.38, 9.3], "300 to 350": [7.5, 0.233, 6.6, 0.35, 11.1], "350 to 400": [6.6, 0.228, 5.4, 0.31, 8.9], "400 to 450": [6.4, 0.213, 4.5, 0.26, 11.2], "450 to 500": [4.7, 0.239, 3.5, 0.23, 7.9], "500 to 550": [4.0, 0.232, 2.6, 0.19, 6.4], "550 to 600": [3.9, 0.231, 2.3, 0.18, 8.2], "600 to 650": [3.9, 0.225, 2.0, 0.19, 7.5], "650 to 700": [4.0, 0.249, 2.1, 0.21, 6.1], "700 to 750": [4.0, 0.219, 1.6, 0.19, 4.1], "750 to 800": [3.2, 0.153, 0.8, 0.12, 2.7], "800 to 850": [1.0, 0.089, 0.1, 0.06, 0.9], "850 to 900": [0.2, 0.041, 0.0, 0.02, 0.4]}}, "dielectric_response": {"method": "Perturbation theory in r²SCAN+rVV10 by our DFT code, on a shifted 2×2×2 mesh, with the ions' part from the harmonic modes at Γ. One soft mode can dominate that part in a cell, so these are medians over every cell.", "known_error": "These weren't themselves checked against measurements. In 356 oxide cells both constants were a median 2% above those of a method in VASP, whose static constant erred by about 25% against measured oxides. That one was 1.6 to 1.8 times too high for five of nine films with much La or Zr, and only 0.4 to 0.6 of the four highest measured constants, those of Nb₂O₅, SrTa₂O₆, LaLuO₃ and a bismuth borate.", "electronic_dielectric_constant": 4.34, "static_dielectric_constant": 19.7, "mean_born_charges_e": {"La": 4.37, "O": -2.29, "Te": 3.98, "Zr": 5.07}}, "run_times": ["r²SCAN+rVV10 relaxation, perturbation theory with a field and Allen–Feldman sums in our DFT code, 6 runs (100 to 102 atoms): 712 to 803 s each on 16 vCPUs (AMD EPYC)."]}